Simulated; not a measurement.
{"formula": "Bi2TeO6", "space_group": "Cmce", "property": "surface energy and band edges", "of": {"face": "(1 3 1)", "termination": "2 O, with 3 O at 0.51 Å beneath it as cut"}, "method": {"name": "r²SCAN on a slab, with HSE06 for the band edges that are marked so", "program": "dft", "known_error": "In our tests on ten faces, ionisation energies were on average 0.4 eV off in HSE06 and 0.8 in r²SCAN, and up to 1.1 and 1.7 too low (MgO), and seven faces' affinities 0.3 and 0.4 eV off on average, and up to 0.9 and 1.2; the surface energy is untested."}, "notes": ["The band edges are the crystal's own, and leave out the face's states in the gap.", "The cut breaks 7.8 Bi–O (2.24 to 2.44 Å) and 2.6 Te–O (1.96 Å) bonds per nm², besides 5.2 Bi–O (2.91 Å) contacts, for the two new faces together.", "The slab is bare and stoichiometric. A learned potential (PET-OMat) chose its cut and starting positions, from which r²SCAN relaxed it, with its middle held. A reconstruction may have been missed.", "The values leave out spin–orbit coupling.", "The remaining notes are on the crystal's structure and ground state.", "A real form can lie above another if it is made at high pressure or temperature. DFT can also misrank two forms, as r²SCAN puts rutile above anatase, and hcp Co above bcc."], "caution": "Some of these results are doubtful; see the notes after them.", "values": {"surface_energy_J_per_m2": 0.86, "ionisation_energy_eV": 6.92, "electron_affinity_eV": 4.88, "ionisation_energy_hse06_eV": 7.47, "electron_affinity_hse06_eV": 4.63, "gap_at_face_eV": 1.84, "filled_surface_states_above_valence_top_eV": 0.2, "tensile_surface_stress_averaged_over_directions_N_per_m": 0.6, "outer_atoms_move_out_from_slab_middle_A": {"O": -0.17}}, "structure": {"cell": {"a": 5.387, "b": 16.665, "c": 5.386}, "sites": [["Bi", "8f", 0, 0.1729, 0.4869], ["Te", "4a", 0, 0, 0], ["O", "8e", 0.25, 0.2483, 0.25], ["O", "8e", 0.25, 0.4721, 0.25], ["O", "8f", 0, 0.1094, 0.0778]], "relaxed_in": "r²SCAN", "starting_structure": "a calculated one from the Materials Project", "slab": {"atoms": 108, "thickness_A": 18.8, "surface_cell": {"a": 7.62, "b": 10.28, "gamma": 100.7}}}, "ground_state": {"method": "r²SCAN", "program": "dft", "energy_above_hull_meV_per_atom": 8, "magnetic_order": "none"}, "notes_on_the_results": {"notes": ["Relaxed in the learned potential, the crystal itself gains a little by distorting, which may have lowered this surface energy by up to 0.03 J/m².", "The surface stress isn't converged with thickness: a thinner slab gives 0.3 N/m.", "The remaining notes are on the crystal's structure and ground state.", "The crystal lies 8 meV per atom above another structure of this formula, one from our own calculations in space group P2_1/c.", "Without spin–orbit coupling, a wide gap in r²SCAN of an oxide of Bi is typically within about 10% of the measured edge of absorption."]}, "run_times": {"this_property": ["The learned potential PET-OMat, first guess at the structure, which DFT may not use (18 atoms): 10 s on 4 vCPUs (Intel Xeon).", "The learned potential PET-OMat, screening and relaxations of candidate slabs, 3 runs (at most 128 atoms): from 2.1 min (1 face) to 10 min (15 faces) on 16 vCPUs (Intel Xeon), summing to 15 min.", "r²SCAN relaxation in a fixed cell, 10 runs (cell with vacuum): from 88 s (36 atoms, 6 k-points, 8 steps) to 16 min (108 atoms, 4 k-points, 13 steps) on 16 vCPUs, summing to 73 min.", "r²SCAN single point, 14 runs: from 8 s (36 atoms, 30 k-points) to 3.3 min (108 atoms, 6 k-points, cell with vacuum) on 16 vCPUs, summing to 12 min.", "r²SCAN single point, 6 runs: from 7 s (18 atoms, 60 k-points) to 41 s (36 atoms, 6 k-points, cell with vacuum) on 4 vCPUs (AMD EPYC), summing to 2.2 min.", "r²SCAN single point with band energies, 5 runs (cell with vacuum): from 3.0 min (54 atoms, 12 k-points, bands at 22 k-points) to 13 min (108 atoms, 6 k-points, bands at 17 k-points) on 16 vCPUs (AMD EPYC), summing to 32 min.", "r²SCAN single point with band energies (18 atoms, 36 k-points, bands at 1 k-point): 5 s on 4 vCPUs (AMD EPYC).", "HSE06 single point with band energies (18 atoms, 36 k-points, bands at 1 k-point): 48 s on 16 vCPUs (AMD EPYC).", "HSE06 single point, 2 runs (72 atoms, 4 k-points, cell with vacuum): 17 to 20 min each on 32 vCPUs (AMD EPYC).", "HSE06 single point, 3 runs (cell with vacuum): from 3.8 min (36 atoms, 6 k-points) to 58 min (72 atoms, 4 k-points) on 16 vCPUs (AMD EPYC), summing to 68 min.", "Together these used 73 vCPU-hours.", "These runs were for 5 cuts of its faces together."]}}